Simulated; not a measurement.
{"formula": "C4H4N2", "space_group": "Pna2_1", "property": "band gap", "method": {"name": "HSE06, without phonons or spin–orbit coupling, but for the values that name the coupling", "program": "dft", "known_error": "In our tests on crystals of molecules or rare-gas atoms, HSE06's gap was 2 to 4.6 eV narrower than our G₀W₀'s and 3.8 narrower than one measured band gap, though 0.3 above one edge of absorption."}, "notes": ["HSE06's band edges were sought on its k-mesh, at points where the ground state's bands lie at or near their edges, and where its own levels pointed to a narrower gap. So a place that symmetry doesn't fix is usually taken from those bands, and is only rough.", "Coordinates of k are in the reciprocal axes of the conventional cell."], "values": {"band_gap_eV": 4.77, "gap_type": "indirect", "valence_top_at": "near k = (0, 0.33, 0)", "conduction_bottom_at": "zone-boundary point k = (0.5, 0.5, 0.5)", "least_direct_gap_eV": 4.92, "least_direct_gap_at": "zone-boundary point k = (0, 0.5, 0.5)", "band_gap_with_spin_orbit_eV": 4.76}, "structure": {"cell": {"a": 11.378, "b": 9.349, "c": 3.579}, "sites": [["C", "4a", 0.0257, 0.1718, 0], ["C", "4a", 0.102, 0.3822, 0.2013], ["C", "4a", 0.2092, 0.3164, 0.2684], ["C", "4a", 0.2154, 0.1711, 0.1934], ["H", "4a", 0.0484, 0.8875, 0.3862], ["H", "4a", 0.0885, 0.4954, 0.2584], ["H", "4a", 0.2035, 0.6125, 0.7393], ["H", "4a", 0.2162, 0.8763, 0.8742], ["N", "4a", 0.0094, 0.3106, 0.0663], ["N", "4a", 0.1241, 0.0976, 0.0581]], "relaxed_in": "r²SCAN+rVV10", "starting_structure": "a measured one from the Crystallography Open Database"}, "ground_state": {"method": "r²SCAN+rVV10", "program": "dft", "energy_above_hull_meV_per_atom": 246, "band_gap_eV": 3.52, "magnetic_order": "none"}, "notes_on_the_results": {"notes": ["The gap with spin–orbit coupling is HSE06's, less the 0.01 eV that the coupling takes from the gap in r²SCAN on this structure.", "The remaining notes are on the crystal's structure and ground state.", "Its volume ends 9% smaller than in the measured structure from which it began. The calculation leaves out thermal and zero-point expansion."]}, "run_times": {"this_property": ["HSE06 single point with band energies (40 atoms, 12 k-points, bands at 5 k-points): 40 s on 16 vCPUs (Intel Xeon).", "r²SCAN single point (40 atoms, 32 k-points): 29 s on 4 vCPUs (Intel Xeon).", "r²SCAN single point (40 atoms, 96 k-points): 14 s on 16 vCPUs (Intel Xeon).", "r²SCAN single point with band energies, 3 runs (40 atoms, 32 k-points): from 5 s (bands at 24 k-points) to 27 s (bands at 68 k-points) on 16 vCPUs, summing to 42 s.", "r²SCAN+SOC single point with band energies (40 atoms, 32 k-points, with a search for the band edges over many further k-points): 41 s on 16 vCPUs (AMD EPYC).", "Together these used 38 vCPU-minutes.", "Of these, the runs added for a study of the band edges with spin–orbit coupling (methods run: r²SCAN, r²SCAN+SOC) used 28 vCPU-minutes.", "A calculation may also rest on runs that weren't added for it."]}}